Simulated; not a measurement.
{"formula": "CrFeP2", "space_group": "Pmc2_1", "property": "Bader charges", "method": {"name": "r²SCAN, with Bader's analysis of the density", "program": "our DFT code", "known_error": "In our tests on over 100 crystals, our DFT code's and VASP's mean charges of an element differed by 0.01 e in the median, and by about 0.3 e at most, in perchlorates, where our DFT code's match a calculation with all the electrons."}, "notes": ["Sites are numbered by element in the order of the structure's list, and are given only where an element's atoms differ by 0.05 e or more.", "A Bader charge is not an oxidation state: in a salt it's usually smaller, and in an alloy it also counts how the atoms share the space.", "Our own script averages the atoms' charges, and gives any maximum of the density on a bond between two like atoms of a non-metal or metalloid to those atoms.", "Electrons between the atoms, as in an electride, count as an atom's unless the density has a maximum there.", "The remaining notes are on the crystal's structure and ground state.", "r²SCAN puts the magnetic metals Cr, Fe and Co too low in energy beside many of their compounds, so one that has been made can seem unstable, most of all where that element is among its competing phases.", "r²SCAN can give a metal moments that are too large, or that the real one lacks, and can choose the wrong order."], "values": {"mean_charges_e": {"Cr": 0.91, "Fe": 0.44, "P": -0.67}, "charges_of_unlike_sites_e": {"P1": -0.6, "P2": -0.75}, "mean_basin_volumes_Å3": {"Cr": 9.2, "Fe": 9.6, "P": 14.6}}, "structure": {"cell": {"a": 3.062, "b": 5.92, "c": 5.298}, "sites": [["Cr", "2a", 0, 0.0483, 0], ["Fe", "2b", 0.5, 0.4465, 0.0116], ["P", "2a", 0, 0.3234, 0.3158], ["P", "2b", 0.5, 0.1921, 0.6941]], "relaxed_in": "r²SCAN", "starting_structure": "a calculated one from the Materials Project"}, "ground_state": {"method": "r²SCAN", "program": "our DFT code", "energy_above_hull_meV_per_atom": 40, "magnetic_order": "antiferromagnetic"}, "run_times": {"this_property": ["Our DFT code, r²SCAN single point with Bader charges (16 atoms, 462 k-points, spin-polarised): 53 s on 16 vCPUs (AMD EPYC)."]}}